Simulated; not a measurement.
{"subject": "A step of wet etching: the Si–N bond of Si(NH₂)₂(OH)–N(SiH₃)₂, attacked in water by H₂PO₄⁻, with 3 further water molecules", "context": "The cluster is a free molecule that stands for one site of silicon nitride, with no lattice to hold it. The etchant is met in hot phosphoric acid. Clusters and etchants are crossed systematically, so this needn't be a workable etch, and one step's rate isn't a film's etch rate.", "cluster_smiles": "N[Si:1](N)(O)[N:2]([SiH3])[SiH3]", "etchant_smiles": "[O-:3]P(O)(O)=O", "numbered_atoms": "1 is the centre, 2 leaves it, and 3 or an atom like it attacks. Protons on N, O, S and halogens are free to move, so the names are of the starting forms.", "total_charge": -1, "method": {"search": "A learned potential (OrbMol-v2), with a correction for the solvent that we fitted to DFT, searched at random for the complexes, intermediates and saddles, with protons passing directly or by way of the other molecules. It kept only paths on which the named etchant breaks the named bond, though a water may bind the centre too, and which leave the cluster's other bonds whole. So an attack by another of the molecules, on another bond or on a capping group may be faster. Most of that search ran on a quicker network that we taught to copy the potential, which then refined the lowest. All structures are closed shells, so no path by way of radicals, or of the solid's own electrons and holes, was searched.", "structures_and_vibrations": "B3LYP-D4 in PySCF, in a C-PCM continuum of water with SMD's radii (but at least 2 Å for metals), then converged the lowest candidates, followed each saddle downhill to both its ends by relaxations in short steps, and gave the vibrations, by differences of its forces. Its basis is def2-SVP on H to F, and def2-TZVP on heavier atoms without the main groups' f functions, with diffuse functions on N, chalcogens and halogens. Every structure, vibration and energy here is from DFT or beyond. ", "energies": "Final energies are single points by PySCF, in the def2-TZVPD basis with density fitting, in SMD's continuum of water at 25 °C, with SMD18's radii for Br and I and at least 2 Å for each metal. Elements past Kr have def2's scalar-relativistic core potentials, and there is no other relativity, no spin–orbit coupling and no counterpoise correction. The second continuum is C-PCM, with 1.2 times the van der Waals radii (1.32 Å for H, and at least 2.4 Å for metals) and no surface tensions. The values in a vacuum are on the same structures. There most ions with two or more negative charges don't bind their last electrons, which only the basis holds in. CCSD(T) is a composite estimate of its basis limit in a vacuum, with ωB97M-V's solvation energy added: Hartree–Fock in quadruple zeta, MP2's correlation extrapolated from triple and quadruple zeta (both by PySCF), and Psi4's DLPNO-CCSD(T) less its local MP2 in triple zeta, with its normal cut-offs, but for a tight one on pairs and looser ones on triples. The bases are jun-cc-pV(n+d)Z for H, B to F and Al to Cl, cc-pwCVnZ for the d block, and aug-cc-pwCVnZ less its highest diffuse shell for the heavier p block, with core potentials from Cu on. The d block's outer cores and the heavier p block's d shells are correlated, and other cores are frozen. On 14 small reactions of ours, the local approximation was 0.014 eV (0.6% of their mean size) from canonical CCSD(T) on average, and at most 0.04 eV (3%), and bound every complex a little too weakly.", "charges_and_bond_orders": "Charges, Wiberg's bond orders (both in intrinsic atomic orbitals) and frontier levels are ωB97M-V's in SMD. Atoms are numbered by their lines in that point's own structure, and angles are in degrees.", "free_energies": "A free energy adds to each method's energy the zero-point and thermal terms of a rigid rotor and harmonic oscillator, with Grimme's free-rotor entropy for soft modes, at 1 mol/L. Each state is the lowest arrangement that was found for it, with no symmetry number or entropy of conformers, so values are for one bond. Changes of conformer and of hydrogen bonds, the moves of protons away from an intermediate's centre or within the reactants' and products' complexes, and a metal's uptake of water are all taken to be fast.", "barriers_and_rates": "The barrier is the largest rise in free energy along the path, from the separate reactants, their complex, or any intermediate that is reached before that rise's top. B3LYP-D4, with estimated thermal terms, judges which minima off the path are so reached. But where such a minimum seemed deep enough to raise the barrier, and its way in lay within about 30 kJ/mol of that top, ωB97M-V at 25 °C settles it for all methods. Every method's barrier is along the path that is lowest by ωB97M-V, which needn't be its own lowest. Rates are Eyring's, with no tunnelling or recrossing. The continuum is that of pure water at 25 °C at every temperature, which is a rough stand-in for a hot or concentrated bath, and its own entropy is counted in the energy. Bringing molecules together costs a gas's entropy here, so a barrier from the separate reactants probably grows too fast with temperature, by roughly 15 kJ/mol in 100 K, and these rates give no reliable activation energy."}, "known_errors": "These calculations missed their check against measurements, in every method. On 31 measured rates of molecules in water, ωB97M-V's barriers are 13 kJ/mol (17%) off on average, which is over a hundredfold in rate. It orders 49 of 53 clearly different pairs of molecules' rates rightly, but its differences are about as far off as the measured ones are large. Against 19 etch rates of Si, Ge and their compounds, each taken as one site's barrier, it's 27 kJ/mol (30%) off, and orders only 16 of 21 clear pairs rightly, so it doesn't predict selectivities. Its 22 activation energies are 30 kJ/mol (51%) too low on average. No molecule tested an oxidation, fluoride's attack on Si, or any bond of Si or Ge but Si–O, and nothing tested HfO₂, ZrO₂, a low-k film or any III–V compound but AlN. For Si–N bonds, ωB97M-V's barriers are 38 kJ/mol (40%) too low on average against six etch rates of silicon nitride, and they wrongly make it faster than silica in dilute HF. In our own tests, three new searches in place of the one, with an earlier and less thorough way of following them up, moved 102 barriers by 4 kJ/mol (6%) on average, 13 of them by over 10, and by at most 26. Converging and vibrating the structures again in a triple-zeta basis on every atom moved 21 smaller cases' barriers by 1.2 kJ/mol (1.4%) on average, and by at most 4. The forces leave out the grid's response. Adding it, on a finer grid, moved 34 structures' free energies by 0.3 kJ/mol on average (0.4% of a typical barrier), and by at most 3.", "separate_reactants": {"about": "The zero of every level is the cluster alone at 1 mol/L, and the etchant together with its waters at 1 mol/L, each in the continuum.", "cluster": {"centre": "Si2", "centre's_charge": 1.79, "centre's_neighbours": [{"atoms": "Si2–N5", "group": "N(Si)(Si), which leaves", "length_ang": 1.739, "bond_order": 0.7, "charge": -1.34, "hydrogen_bonds_accepted": 0}, {"atoms": "Si2–N1", "group": "NH₂", "length_ang": 1.707, "bond_order": 0.82, "charge": -1.05, "hydrogen_bonds_accepted": 0, "angle_from_the_leaving_atom": 119}, {"atoms": "Si2–N3", "group": "NH₂", "length_ang": 1.704, "bond_order": 0.83, "charge": -1.05, "hydrogen_bonds_accepted": 0, "angle_from_the_leaving_atom": 107}, {"atoms": "Si2–O4", "group": "OH", "length_ang": 1.661, "bond_order": 0.71, "charge": -0.91, "hydrogen_bonds_accepted": 0, "angle_from_the_leaving_atom": 101}], "highest_filled_eV": -9.498, "lowest_empty_eV": 0.801}, "etchant_with_its_waters": {"molecules": "H₂PO₄⁻ + 3 H₂O", "highest_filled_eV": -10.132}}, "mechanism": "associative: the centre takes a new group, and the bond breaks afterwards", "lowest_path_found": [{"point": "the reactants' complex", "molecules": "Si₃H₁₁N₃O + H₂PO₄⁻ + 3 H₂O", "free_energy_at_25_C_kJ_per_mol": {"ωB97M-V": 4.4, "PBE0-D3(BJ)": -6.5, "r²SCAN-D4": -6.4, "LC-ωPBE-D3(BJ)": -0.9, "ωB97M-V in C-PCM": 4.0}, "energy_without_thermal_terms_by_ωB97M-V_kJ_per_mol": -54.2, "centre": "Si2", "centre's_charge": 1.79, "centre's_neighbours": [{"atoms": "Si2–N5", "group": "N(Si)(Si), which leaves", "length_ang": 1.729, "bond_order": 0.74, "charge": -1.33, "hydrogen_bonds_accepted": 0}, {"atoms": "Si2–N1", "group": "NH₂", "length_ang": 1.729, "bond_order": 0.77, "charge": -1.02, "hydrogen_bonds_accepted": 1, "angle_from_the_leaving_atom": 111}, {"atoms": "Si2–N3", "group": "NH₂", "length_ang": 1.737, "bond_order": 0.74, "charge": -1.0, "hydrogen_bonds_accepted": 1, "angle_from_the_leaving_atom": 117}, {"atoms": "Si2–O4", "group": "OH", "length_ang": 1.634, "bond_order": 0.78, "charge": -0.93, "hydrogen_bonds_accepted": 0, "angle_from_the_leaving_atom": 104}]}, {"point": "saddle 1", "what": "Between the two ends of its descents, Si2–O12 forms.", "unstable_mode_per_cm": "48i", "that_mode_mostly_changes": ["Si2–O12"], "free_energy_at_25_C_kJ_per_mol": {"ωB97M-V": 34.4, "PBE0-D3(BJ)": 30.4, "r²SCAN-D4": 27.1, "LC-ωPBE-D3(BJ)": 28.7, "ωB97M-V in C-PCM": 51.4}, "energy_without_thermal_terms_by_ωB97M-V_kJ_per_mol": -36.0, "centre": "Si2", "centre's_charge": 1.78, "centre's_neighbours": [{"atoms": "Si2–N5", "group": "N(Si)(Si), which leaves", "length_ang": 1.723, "bond_order": 0.73, "charge": -1.34, "hydrogen_bonds_accepted": 0}, {"atoms": "Si2–N1", "group": "NH₃", "length_ang": 1.893, "bond_order": 0.5, "charge": -0.76, "hydrogen_bonds_accepted": 0, "angle_from_the_leaving_atom": 100}, {"atoms": "Si2–N3", "group": "NH₂", "length_ang": 1.696, "bond_order": 0.85, "charge": -1.03, "hydrogen_bonds_accepted": 0, "angle_from_the_leaving_atom": 114}, {"atoms": "Si2–O4", "group": "OH", "length_ang": 1.62, "bond_order": 0.83, "charge": -0.93, "hydrogen_bonds_accepted": 0, "angle_from_the_leaving_atom": 116}, {"atoms": "Si2–O12", "group": "OH(P)", "length_ang": 2.407, "bond_order": 0.16, "charge": -0.85, "hydrogen_bonds_accepted": 0, "angle_from_the_leaving_atom": 84}]}, {"point": "intermediate 1", "what": "an adduct", "molecules": "Si₃H₁₃PN₃O₅⁻ + 3 H₂O", "free_energy_at_25_C_kJ_per_mol": {"ωB97M-V": 29.9, "PBE0-D3(BJ)": 24.6, "r²SCAN-D4": 20.4, "LC-ωPBE-D3(BJ)": 22.4, "ωB97M-V in C-PCM": 43.9}, "energy_without_thermal_terms_by_ωB97M-V_kJ_per_mol": -41.9, "centre": "Si2", "centre's_charge": 1.75, "centre's_neighbours": [{"atoms": "Si2–N5", "group": "N(Si)(Si), which leaves", "length_ang": 1.752, "bond_order": 0.68, "charge": -1.34, "hydrogen_bonds_accepted": 0}, {"atoms": "Si2–N1", "group": "NH₃", "length_ang": 1.963, "bond_order": 0.44, "charge": -0.76, "hydrogen_bonds_accepted": 0, "angle_from_the_leaving_atom": 94}, {"atoms": "Si2–N3", "group": "NH₂", "length_ang": 1.705, "bond_order": 0.84, "charge": -1.03, "hydrogen_bonds_accepted": 0, "angle_from_the_leaving_atom": 117}, {"atoms": "Si2–O4", "group": "OH", "length_ang": 1.643, "bond_order": 0.78, "charge": -0.94, "hydrogen_bonds_accepted": 0, "angle_from_the_leaving_atom": 116}, {"atoms": "Si2–O12", "group": "OH(P)", "length_ang": 1.974, "bond_order": 0.36, "charge": -0.82, "hydrogen_bonds_accepted": 0, "angle_from_the_leaving_atom": 89}]}, {"point": "saddle 2", "what": "Between the two ends of its descents, H31 moves from O12 to O14.", "unstable_mode_per_cm": "704i", "that_mode_mostly_changes": ["O14–H31", "O12–H31"], "free_energy_at_25_C_kJ_per_mol": {"ωB97M-V": 34.2, "PBE0-D3(BJ)": 24.6, "r²SCAN-D4": 17.4, "LC-ωPBE-D3(BJ)": 23.4, "ωB97M-V in C-PCM": 50.4}, "energy_without_thermal_terms_by_ωB97M-V_kJ_per_mol": -33.8, "centre": "Si2", "centre's_charge": 1.75, "centre's_neighbours": [{"atoms": "Si2–N5", "group": "N(Si)(Si), which leaves", "length_ang": 1.764, "bond_order": 0.66, "charge": -1.34, "hydrogen_bonds_accepted": 0}, {"atoms": "Si2–N1", "group": "NH₃", "length_ang": 2.002, "bond_order": 0.41, "charge": -0.76, "hydrogen_bonds_accepted": 0, "angle_from_the_leaving_atom": 92}, {"atoms": "Si2–N3", "group": "NH₂", "length_ang": 1.71, "bond_order": 0.83, "charge": -1.03, "hydrogen_bonds_accepted": 0, "angle_from_the_leaving_atom": 118}, {"atoms": "Si2–O4", "group": "OH", "length_ang": 1.654, "bond_order": 0.76, "charge": -0.94, "hydrogen_bonds_accepted": 0, "angle_from_the_leaving_atom": 116}, {"atoms": "Si2–O12", "group": "OH(P)", "length_ang": 1.873, "bond_order": 0.43, "charge": -0.88, "hydrogen_bonds_accepted": 0, "angle_from_the_leaving_atom": 91}], "other_changing_bonds": [{"atoms": "O12–H31", "length_ang": 1.204, "bond_order": 0.42}, {"atoms": "O14–H31", "length_ang": 1.219, "bond_order": 0.41}]}, {"point": "intermediate 2", "what": "an adduct", "molecules": "Si₃H₁₃PN₃O₅⁻ + 3 H₂O", "free_energy_at_25_C_kJ_per_mol": {"ωB97M-V": -13.6, "PBE0-D3(BJ)": -19.1, "r²SCAN-D4": -21.8, "LC-ωPBE-D3(BJ)": -20.8, "ωB97M-V in C-PCM": -8.8}, "energy_without_thermal_terms_by_ωB97M-V_kJ_per_mol": -94.8, "centre": "Si2", "centre's_charge": 1.75, "centre's_neighbours": [{"atoms": "Si2–N5", "group": "N(Si)(Si), which leaves", "length_ang": 1.762, "bond_order": 0.66, "charge": -1.34, "hydrogen_bonds_accepted": 0}, {"atoms": "Si2–N1", "group": "NH₂", "length_ang": 1.734, "bond_order": 0.78, "charge": -1.0, "hydrogen_bonds_accepted": 1, "angle_from_the_leaving_atom": 119}, {"atoms": "Si2–N3", "group": "NH₃", "length_ang": 2.038, "bond_order": 0.38, "charge": -0.76, "hydrogen_bonds_accepted": 0, "angle_from_the_leaving_atom": 90}, {"atoms": "Si2–O4", "group": "OH", "length_ang": 1.672, "bond_order": 0.72, "charge": -0.89, "hydrogen_bonds_accepted": 1, "angle_from_the_leaving_atom": 114}, {"atoms": "Si2–O12", "group": "O(P)", "length_ang": 1.777, "bond_order": 0.53, "charge": -1.0, "hydrogen_bonds_accepted": 0, "angle_from_the_leaving_atom": 96}]}, {"point": "saddle 3", "what": "Between the two ends of its descents, H28 moves from O11 to N5.", "unstable_mode_per_cm": "1041i", "that_mode_mostly_changes": ["N5–H28", "O11–H28"], "free_energy_at_25_C_kJ_per_mol": {"ωB97M-V": 13.2, "PBE0-D3(BJ)": 3.5, "r²SCAN-D4": -1.6, "LC-ωPBE-D3(BJ)": 1.1, "ωB97M-V in C-PCM": 20.4}, "energy_without_thermal_terms_by_ωB97M-V_kJ_per_mol": -49.4, "centre": "Si2", "centre's_charge": 1.76, "centre's_neighbours": [{"atoms": "Si2–N5", "group": "N(Si)(Si), which leaves", "length_ang": 1.955, "bond_order": 0.47, "charge": -1.22, "hydrogen_bonds_accepted": 1}, {"atoms": "Si2–N1", "group": "NH₂", "length_ang": 1.708, "bond_order": 0.86, "charge": -1.02, "hydrogen_bonds_accepted": 0, "angle_from_the_leaving_atom": 92}, {"atoms": "Si2–N3", "group": "NH₃", "length_ang": 1.98, "bond_order": 0.43, "charge": -0.77, "hydrogen_bonds_accepted": 0, "angle_from_the_leaving_atom": 176}, {"atoms": "Si2–O4", "group": "OH", "length_ang": 1.661, "bond_order": 0.7, "charge": -0.93, "hydrogen_bonds_accepted": 0, "angle_from_the_leaving_atom": 93}, {"atoms": "Si2–O8", "group": "O(P)", "length_ang": 1.689, "bond_order": 0.64, "charge": -1.0, "hydrogen_bonds_accepted": 0, "angle_from_the_leaving_atom": 91}], "other_changing_bonds": [{"atoms": "N5–H28", "length_ang": 1.296, "bond_order": 0.41}, {"atoms": "O11–H28", "length_ang": 1.213, "bond_order": 0.41}], "other_imaginary_modes_counted_as_real_per_cm": ["11i"]}, {"point": "intermediate 3", "what": "an adduct", "molecules": "Si₃H₁₃PN₃O₅⁻ + 3 H₂O", "free_energy_at_25_C_kJ_per_mol": {"ωB97M-V": 13.1, "PBE0-D3(BJ)": 8.2, "r²SCAN-D4": 3.8, "LC-ωPBE-D3(BJ)": 4.4, "ωB97M-V in C-PCM": 25.6}, "energy_without_thermal_terms_by_ωB97M-V_kJ_per_mol": -65.8, "centre": "Si2", "centre's_charge": 1.78, "centre's_neighbours": [{"atoms": "Si2–N5", "group": "NH(Si)(Si), which leaves", "length_ang": 2.093, "bond_order": 0.36, "charge": -1.12, "hydrogen_bonds_accepted": 0}, {"atoms": "Si2–N1", "group": "NH₂", "length_ang": 1.704, "bond_order": 0.86, "charge": -1.02, "hydrogen_bonds_accepted": 0, "angle_from_the_leaving_atom": 89}, {"atoms": "Si2–N3", "group": "NH₃", "length_ang": 1.938, "bond_order": 0.46, "charge": -0.77, "hydrogen_bonds_accepted": 0, "angle_from_the_leaving_atom": 177}, {"atoms": "Si2–O4", "group": "OH", "length_ang": 1.649, "bond_order": 0.72, "charge": -0.94, "hydrogen_bonds_accepted": 0, "angle_from_the_leaving_atom": 90}, {"atoms": "Si2–O8", "group": "O(P)", "length_ang": 1.659, "bond_order": 0.68, "charge": -1.0, "hydrogen_bonds_accepted": 0, "angle_from_the_leaving_atom": 88}]}, {"point": "saddle 4", "what": "Between the two ends of its descents, Si2–N5 breaks.", "unstable_mode_per_cm": "135i", "that_mode_mostly_changes": ["Si2–N5"], "free_energy_at_25_C_kJ_per_mol": {"ωB97M-V": 14.6, "PBE0-D3(BJ)": 11.4, "r²SCAN-D4": 6.4, "LC-ωPBE-D3(BJ)": 8.3, "ωB97M-V in C-PCM": 30.5}, "energy_without_thermal_terms_by_ωB97M-V_kJ_per_mol": -53.7, "centre": "Si2", "centre's_charge": 1.82, "centre's_neighbours": [{"atoms": "Si2–N5", "group": "NH(Si)(Si), which leaves", "length_ang": 2.434, "bond_order": 0.19, "charge": -1.16, "hydrogen_bonds_accepted": 0}, {"atoms": "Si2–N1", "group": "NH₂", "length_ang": 1.688, "bond_order": 0.88, "charge": -1.03, "hydrogen_bonds_accepted": 0, "angle_from_the_leaving_atom": 85}, {"atoms": "Si2–N3", "group": "NH₃", "length_ang": 1.903, "bond_order": 0.49, "charge": -0.77, "hydrogen_bonds_accepted": 0, "angle_from_the_leaving_atom": 176}, {"atoms": "Si2–O4", "group": "OH", "length_ang": 1.626, "bond_order": 0.78, "charge": -0.93, "hydrogen_bonds_accepted": 0, "angle_from_the_leaving_atom": 85}, {"atoms": "Si2–O8", "group": "O(P)", "length_ang": 1.635, "bond_order": 0.72, "charge": -1.0, "hydrogen_bonds_accepted": 0, "angle_from_the_leaving_atom": 83}]}, {"point": "the products' complex", "molecules": "SiH₆PN₂O₅⁻ + Si₂H₇N + 3 H₂O", "free_energy_at_25_C_kJ_per_mol": {"ωB97M-V": -9.8, "PBE0-D3(BJ)": -22.4, "r²SCAN-D4": -25.4, "LC-ωPBE-D3(BJ)": -15.1, "ωB97M-V in C-PCM": -0.2}, "energy_without_thermal_terms_by_ωB97M-V_kJ_per_mol": -73.0, "centre": "Si2", "centre's_charge": 1.88, "centre's_neighbours": [{"atoms": "Si2–N5", "group": "NH(Si)(Si), which leaves", "length_ang": 3.921, "bond_order": 0, "charge": -1.2, "hydrogen_bonds_accepted": 1}, {"atoms": "Si2–N1", "group": "NH₂", "length_ang": 1.68, "bond_order": 0.87, "charge": -1.05, "hydrogen_bonds_accepted": 0}, {"atoms": "Si2–N3", "group": "NH₃", "length_ang": 1.835, "bond_order": 0.53, "charge": -0.81, "hydrogen_bonds_accepted": 0}, {"atoms": "Si2–O4", "group": "OH", "length_ang": 1.612, "bond_order": 0.83, "charge": -0.94, "hydrogen_bonds_accepted": 0}, {"atoms": "Si2–O8", "group": "O(P)", "length_ang": 1.617, "bond_order": 0.77, "charge": -1.0, "hydrogen_bonds_accepted": 0}]}], "barrier": {"at_25_C_kJ_per_mol": {"ωB97M-V": 34.4, "PBE0-D3(BJ)": 37.0, "r²SCAN-D4": 33.5, "LC-ωPBE-D3(BJ)": 29.7, "ωB97M-V in C-PCM": 51.4}, "range_over_the_methods_kJ_per_mol": 21.7, "that_range_as_percent_of_ωB97M-V's_barrier": 63, "by_ωB97M-V_it_runs": "from the separate reactants to saddle 1", "its_parts_by_ωB97M-V_kJ_per_mol": {"energy_in_a_vacuum": 46.6, "the_continuum": -82.6, "zero_point_energy": 14.9, "thermal_enthalpy": -1.8, "minus_T_times_entropy": 57.4}, "the_same_rise_by_the_structures'_B3LYP-D4_kJ_per_mol": 29.1}, "rates": [{"celsius": 25, "barrier_by_ωB97M-V_kJ_per_mol": 34.4, "log10_of_the_rate_per_second_with_1_mol_per_L_of_etchant": {"ωB97M-V": 6.8, "PBE0-D3(BJ)": 6.3, "r²SCAN-D4": 6.9, "LC-ωPBE-D3(BJ)": 7.6, "ωB97M-V in C-PCM": 3.8}, "log10_of_the_dilute_rate_constant_from_the_separate_reactants_by_ωB97M-V_L_per_mol_s": 6.8}, {"celsius": 80, "barrier_by_ωB97M-V_kJ_per_mol": 46.2, "log10_of_the_rate_per_second_with_1_mol_per_L_of_etchant": {"ωB97M-V": 6.0, "PBE0-D3(BJ)": 6.7, "r²SCAN-D4": 7.2, "LC-ωPBE-D3(BJ)": 7.0, "ωB97M-V in C-PCM": 3.6}}, {"celsius": 160, "barrier_by_ωB97M-V_kJ_per_mol": 63.8, "log10_of_the_rate_per_second_with_1_mol_per_L_of_etchant": {"ωB97M-V": 5.3, "PBE0-D3(BJ)": 5.9, "r²SCAN-D4": 6.4, "LC-ωPBE-D3(BJ)": 6.1, "ωB97M-V in C-PCM": 3.3}}], "another_path": {"mechanism": "associative: the centre takes a new group, and the bond breaks afterwards", "points": ["the reactants' complex", {"point": "saddle 5", "what": "Between the two ends of its descents, Si2–O12 forms and H20 moves from O8 to O4.", "unstable_mode_per_cm": "396i", "that_mode_mostly_changes": ["O8–H20", "O4–H20"], "free_energy_at_25_C_kJ_per_mol": {"ωB97M-V": 35.9, "PBE0-D3(BJ)": 27.0, "r²SCAN-D4": 21.6, "LC-ωPBE-D3(BJ)": 29.5, "ωB97M-V in C-PCM": 53.6}, "energy_without_thermal_terms_by_ωB97M-V_kJ_per_mol": -27.8, "centre": "Si2", "centre's_charge": 1.79, "centre's_neighbours": [{"atoms": "Si2–N5", "group": "N(Si)(Si), which leaves", "length_ang": 1.717, "bond_order": 0.75, "charge": -1.33, "hydrogen_bonds_accepted": 0}, {"atoms": "Si2–N1", "group": "NH₂", "length_ang": 1.707, "bond_order": 0.81, "charge": -1.02, "hydrogen_bonds_accepted": 1, "angle_from_the_leaving_atom": 116}, {"atoms": "Si2–N3", "group": "NH₃", "length_ang": 1.864, "bond_order": 0.52, "charge": -0.77, "hydrogen_bonds_accepted": 0, "angle_from_the_leaving_atom": 104}, {"atoms": "Si2–O4", "group": "OH", "length_ang": 1.598, "bond_order": 0.89, "charge": -0.95, "hydrogen_bonds_accepted": 1, "angle_from_the_leaving_atom": 112}, {"atoms": "Si2–O12", "group": "O(P)", "length_ang": 2.978, "bond_order": 0.06, "charge": -1.14, "hydrogen_bonds_accepted": 0, "angle_from_the_leaving_atom": 85}], "other_changing_bonds": [{"atoms": "O4–H20", "length_ang": 1.143, "bond_order": 0.48}, {"atoms": "O8–H20", "length_ang": 1.277, "bond_order": 0.35}]}, "intermediate 2", "saddle 3", "intermediate 3", "saddle 4", "the products' complex"], "barrier_at_25_C_kJ_per_mol": {"ωB97M-V": 35.9, "PBE0-D3(BJ)": 33.5, "r²SCAN-D4": 28.2, "LC-ωPBE-D3(BJ)": 30.4, "ωB97M-V in C-PCM": 53.6}}, "ways_into_side_wells": [{"from": "intermediate 2", "to": "an adduct", "point": "saddle 6", "what": "Between the two ends of its descents, H17 moves from O13 to N1 and H30 moves from O10 to O13.", "unstable_mode_per_cm": "813i", "that_mode_mostly_changes": ["N1–H17", "O13–H17"], "free_energy_at_25_C_kJ_per_mol": {"ωB97M-V": 20.4, "PBE0-D3(BJ)": 4.6, "r²SCAN-D4": -3.1, "LC-ωPBE-D3(BJ)": 6.6, "ωB97M-V in C-PCM": 37.4}, "energy_without_thermal_terms_by_ωB97M-V_kJ_per_mol": -56.8, "centre": "Si2", "centre's_charge": 1.76, "centre's_neighbours": [{"atoms": "Si2–N5", "group": "N(Si)(Si), which leaves", "length_ang": 1.745, "bond_order": 0.73, "charge": -1.32, "hydrogen_bonds_accepted": 0}, {"atoms": "Si2–N1", "group": "NH₂", "length_ang": 1.793, "bond_order": 0.65, "charge": -0.92, "hydrogen_bonds_accepted": 1, "angle_from_the_leaving_atom": 119}, {"atoms": "Si2–N3", "group": "NH₃", "length_ang": 2.052, "bond_order": 0.39, "charge": -0.77, "hydrogen_bonds_accepted": 0, "angle_from_the_leaving_atom": 92}, {"atoms": "Si2–O4", "group": "OH", "length_ang": 1.67, "bond_order": 0.74, "charge": -0.91, "hydrogen_bonds_accepted": 1, "angle_from_the_leaving_atom": 121}, {"atoms": "Si2–O12", "group": "O(P)", "length_ang": 1.746, "bond_order": 0.56, "charge": -1.0, "hydrogen_bonds_accepted": 0, "angle_from_the_leaving_atom": 93}], "other_changing_bonds": [{"atoms": "N1–H17", "length_ang": 1.368, "bond_order": 0.37}, {"atoms": "O10–H30", "length_ang": 1.434, "bond_order": 0.25}, {"atoms": "O13–H17", "length_ang": 1.162, "bond_order": 0.48}, {"atoms": "O13–H30", "length_ang": 1.064, "bond_order": 0.59}]}], "net_reaction": {"about": "That bond's reaction with the neutral reagent, between separate molecules in the continuum with no explicit water, each at 1 mol/L but for water, which is pure. The form of N[Si](N)(O)OP(=O)(O)O that is used has NH₃(Si) and O(P) in place of the named form's NH₂(Si) and OH(P), since none was found that is clearly lower by ωB97M-V. Against eight measured equilibria, ωB97M-V's net reactions are 28 kJ/mol (109%) too favourable for the four in which HF replaces a borate's OH, and 6 (47%) off on average for the rest.", "smiles": "N[Si](N)(O)N([SiH3])[SiH3] + O=P(O)(O)O >> N[Si](N)(O)OP(=O)(O)O + [SiH3]N[SiH3]", "free_energy_at_25_C_kJ_per_mol": {"ωB97M-V": -62.6, "PBE0-D3(BJ)": -64.5, "r²SCAN-D4": -69.5, "LC-ωPBE-D3(BJ)": -63.4, "CCSD(T)": -63.5, "ωB97M-V in C-PCM": -54.7}, "energy_without_thermal_terms_by_ωB97M-V_kJ_per_mol": -65.4}, "starts_in_the_search": 10340, "series": ["Si–N(SiH₃)₂, with NH₂ or OH on the centre, in which what changes is the number of OH groups on the centre", "Si(NH₂)₂(OH)–N(SiH₃)₂ with each etchant"], "structures_ang": {"the separate cluster": ["N 1.987 1.061 -0.650", "Si 0.442 0.920 0.064", "N -0.591 1.899 -0.873", "O 0.625 1.279 1.675", "N -0.298 -0.651 0.162", "Si -0.706 -1.479 -1.315", "Si -0.677 -1.384 1.695", "H 2.804 0.683 -0.176", "H 2.095 1.005 -1.660", "H -1.601 1.843 -0.770", "H -0.300 2.818 -1.198", "H 1.101 2.090 1.905", "H -0.417 -2.929 -1.187", "H 0.102 -0.922 -2.426", "H -2.144 -1.333 -1.663", "H 0.535 -1.674 2.501", "H -1.361 -2.672 1.405", "H -1.596 -0.552 2.509"], "the reactants' complex": ["N -2.245 0.659 -0.504", "Si -1.172 -0.428 0.304", "N -0.207 0.603 1.315", "O -0.150 -1.210 -0.705", "N -2.041 -1.709 1.074", "Si -3.326 -1.356 2.196", "Si -1.609 -3.374 0.773", "O 1.926 0.237 -1.395", "P 1.963 1.751 -1.479", "O 1.177 2.243 -2.777", "O 3.318 2.397 -1.525", "O 1.147 2.355 -0.247", "O -1.222 1.186 -3.074", "O 4.892 1.760 0.602", "O 3.265 -0.549 0.942", "H -3.185 0.328 -0.721", "H -1.589 0.975 -2.170", "H 0.638 1.684 0.326", "H 0.546 0.135 1.823", "H 0.636 -0.679 -1.028", "H -4.652 -1.760 1.660", "H -3.115 -2.070 3.480", "H -3.337 0.105 2.448", "H -1.778 -3.752 -0.651", "H -2.537 -4.203 1.587", "H -0.219 -3.679 1.189", "H -1.145 0.328 -3.518", "H -2.303 1.615 -0.151", "H 3.903 0.197 0.946", "H 0.264 1.830 -2.887", "H 5.770 1.538 0.259", "H 4.362 2.020 -0.197", "H 2.739 -0.371 0.131", "H -0.715 1.194 1.976"], "saddle 1": ["N 3.324 1.723 -0.125", "Si 1.623 0.968 0.218", "N 0.718 2.267 -0.389", "O 1.930 0.693 1.785", "N 1.681 -0.404 -0.823", "Si 1.524 -0.150 -2.542", "Si 1.562 -2.040 -0.228", "O -0.092 -0.024 3.192", "P -1.266 -0.188 2.229", "O -1.809 -1.610 2.164", "O -2.357 0.860 2.422", "O -0.559 0.117 0.774", "O -2.664 -2.690 -0.102", "O -2.348 -0.165 -1.182", "O -4.042 1.304 0.425", "H 3.498 2.562 0.442", "H 3.469 1.996 -1.104", "H -0.293 2.298 -0.298", "H 1.121 3.194 -0.501", "H 1.165 0.398 2.389", "H 1.918 -1.416 -3.212", "H 0.141 0.183 -2.957", "H 2.426 0.942 -2.984", "H 1.612 -2.063 1.247", "H 0.306 -2.684 -0.691", "H 2.690 -2.848 -0.760", "H -1.933 -3.233 -0.433", "H 4.072 1.059 0.106", "H -4.873 0.852 0.632", "H -2.327 -2.309 0.763", "H -1.182 0.027 -0.005", "H -2.538 -1.103 -0.941", "H -3.444 1.129 1.212", "H -3.051 0.354 -0.720"], "intermediate 1": ["N 2.932 1.914 -0.187", "Si 1.289 0.946 0.280", "N 0.334 2.263 -0.231", "O 1.924 0.731 1.780", "N 1.583 -0.334 -0.880", "Si 1.486 -0.004 -2.582", "Si 1.653 -1.993 -0.359", "O 0.022 -0.154 3.306", "P -1.123 -0.292 2.319", "O -1.660 -1.702 2.171", "O -2.197 0.772 2.456", "O -0.368 0.029 0.836", "O -2.514 -2.838 -0.069", "O -2.082 -0.312 -1.040", "O -3.821 1.230 0.400", "H 3.071 2.735 0.411", "H 2.982 2.243 -1.156", "H -0.674 2.291 -0.121", "H 0.714 3.139 -0.575", "H 1.290 0.367 2.464", "H 1.978 -1.204 -3.306", "H 0.107 0.282 -3.050", "H 2.331 1.162 -2.948", "H 1.845 -2.063 1.105", "H 0.422 -2.748 -0.714", "H 2.790 -2.680 -1.025", "H -1.782 -3.387 -0.390", "H 3.746 1.310 -0.043", "H -4.681 0.828 0.591", "H -2.182 -2.448 0.791", "H -1.016 -0.109 0.046", "H -2.320 -1.251 -0.847", "H -3.261 1.057 1.212", "H -2.816 0.222 -0.644"], "saddle 2": ["N 2.920 1.816 -0.146", "Si 1.240 0.835 0.328", "N 0.334 2.189 -0.195", "O 1.931 0.646 1.819", "N 1.586 -0.430 -0.852", "Si 1.569 -0.085 -2.550", "Si 1.546 -2.088 -0.332", "O -0.032 -0.132 3.342", "P -1.125 -0.244 2.290", "O -1.749 -1.630 2.202", "O -2.151 0.881 2.353", "O -0.333 -0.045 0.838", "O -2.835 -2.605 0.016", "O -1.909 -0.338 -0.976", "O -3.420 1.526 0.129", "H 3.061 2.623 0.470", "H 2.974 2.163 -1.107", "H -0.675 2.238 -0.100", "H 0.734 3.051 -0.549", "H 1.294 0.313 2.513", "H 2.479 1.041 -2.884", "H 2.027 -1.298 -3.274", "H 0.224 0.273 -3.067", "H 1.811 -2.183 1.120", "H 0.249 -2.758 -0.617", "H 2.594 -2.856 -1.054", "H -2.299 -3.361 -0.265", "H 3.727 1.202 -0.011", "H -4.362 1.325 0.236", "H -2.424 -2.291 0.879", "H -1.079 -0.204 -0.094", "H -2.322 -1.226 -0.760", "H -2.994 1.301 1.012", "H -2.590 0.350 -0.711"], "intermediate 2": ["N -1.864 0.743 0.055", "Si -0.420 -0.006 0.658", "N -1.584 -1.621 1.094", "O 0.518 -1.142 -0.131", "N -0.025 0.175 2.366", "Si -1.043 1.182 3.336", "Si 1.441 -0.546 2.938", "O 2.321 0.386 -1.352", "P 1.590 1.685 -1.025", "O 0.721 2.125 -2.306", "O 2.445 2.859 -0.661", "O 0.547 1.381 0.109", "O -1.375 0.519 -2.771", "O -0.230 -2.027 -2.720", "O 2.128 -0.910 -3.682", "H -2.791 0.419 0.320", "H -1.689 0.547 -1.833", "H -2.350 -1.413 1.741", "H -1.021 -2.352 1.536", "H 1.301 -0.735 -0.588", "H -2.444 0.681 3.343", "H -0.540 1.190 4.731", "H -1.085 2.584 2.841", "H 2.613 -0.128 2.126", "H 1.379 -2.032 2.888", "H 1.670 -0.137 4.345", "H -1.040 -0.403 -2.872", "H -1.856 1.755 -0.054", "H 1.942 -0.270 -4.385", "H -0.026 1.498 -2.539", "H -0.060 -1.877 -1.765", "H 0.606 -1.722 -3.146", "H 2.225 -0.363 -2.854", "H -2.004 -2.043 0.260"], "saddle 3": ["N -0.513 0.579 2.531", "Si 0.192 -0.077 1.120", "N 0.403 -1.797 2.078", "O 1.835 0.005 0.893", "N -0.119 1.565 0.106", "Si -1.727 2.287 0.197", "Si 1.245 2.682 0.133", "O -0.676 -0.971 -0.020", "P -0.619 -1.091 -1.623", "O -1.969 -1.568 -2.093", "O -0.301 0.369 -2.079", "O 0.532 -2.025 -1.978", "O 1.404 -3.652 0.007", "O 2.893 -0.874 -1.442", "O -4.083 0.082 -2.331", "H -0.684 1.570 2.670", "H -0.583 0.068 3.406", "H 1.027 -1.729 2.887", "H -0.482 -2.188 2.414", "H 2.240 -0.296 0.039", "H -1.954 3.128 -1.003", "H -1.854 3.146 1.401", "H -2.746 1.217 0.242", "H 0.731 4.009 -0.307", "H 1.804 2.855 1.492", "H 2.295 2.263 -0.819", "H 0.810 -2.498 1.435", "H -0.158 1.042 -1.079", "H 2.370 -3.600 -0.049", "H 1.079 -3.088 -0.742", "H 2.052 -1.308 -1.753", "H 3.028 -0.124 -2.040", "H -4.182 0.526 -1.477", "H -3.288 -0.504 -2.216"], "intermediate 3": ["N -0.680 -0.398 2.710", "Si 0.161 -0.323 1.230", "N 1.678 -1.247 2.006", "O 1.057 1.008 0.851", "N -1.519 0.574 0.362", "Si -3.068 -0.279 0.619", "Si -1.525 2.348 0.572", "O 0.051 -1.518 0.084", "P 0.052 -1.662 -1.540", "O -0.397 -3.075 -1.822", "O -0.922 -0.585 -2.041", "O 1.492 -1.367 -1.982", "O 2.005 1.246 -1.636", "O 3.465 -1.752 -0.229", "O -0.302 1.753 -3.144", "H -1.517 0.127 2.936", "H -0.256 -0.782 3.550", "H 2.397 -1.408 1.275", "H 2.124 -0.717 2.761", "H 1.401 1.136 -0.078", "H -3.623 0.176 1.914", "H -2.839 -1.735 0.625", "H -3.999 0.090 -0.472", "H -0.624 2.975 -0.410", "H -2.913 2.818 0.330", "H -1.157 2.680 1.962", "H 1.438 -2.167 2.388", "H -1.297 0.352 -0.645", "H 1.286 1.636 -2.181", "H 1.907 0.272 -1.826", "H 2.742 -1.633 -0.909", "H 4.073 -1.014 -0.381", "H -0.151 1.621 -4.091", "H -0.540 0.850 -2.788"], "saddle 4": ["N -0.488 0.076 2.720", "Si 0.227 -0.654 1.376", "N 0.485 -2.346 2.207", "O 1.786 -0.335 1.041", "N -0.222 1.450 0.238", "Si -1.879 2.005 0.410", "Si 1.123 2.555 0.491", "O -0.707 -1.264 0.181", "P -0.578 -1.557 -1.430", "O -1.933 -2.121 -1.818", "O -0.285 -0.190 -2.053", "O 0.567 -2.549 -1.586", "O 2.092 0.575 -2.977", "O 2.894 -1.355 -1.123", "O -4.046 -0.511 -2.122", "H -0.623 1.074 2.837", "H -0.562 -0.416 3.608", "H -0.392 -2.782 2.517", "H 0.913 -3.006 1.547", "H 2.235 -0.700 0.218", "H -2.254 2.935 -0.686", "H -1.980 2.729 1.700", "H -2.805 0.853 0.399", "H 0.692 3.946 0.179", "H 1.547 2.532 1.908", "H 2.241 2.198 -0.407", "H 1.105 -2.308 3.024", "H -0.141 0.969 -0.686", "H 1.187 0.311 -2.642", "H 2.227 1.476 -2.650", "H 2.081 -1.898 -1.337", "H 2.834 -0.625 -1.780", "H -4.099 0.019 -1.314", "H -3.241 -1.087 -1.989"], "the products' complex": ["N -0.821 1.313 -2.644", "Si 0.261 0.962 -1.408", "N 0.651 -0.831 -1.398", "O 1.668 1.708 -1.663", "N -1.583 -2.121 0.163", "Si -3.096 -1.794 -0.621", "Si -0.956 -3.682 0.587", "O -0.423 1.180 0.041", "P -0.115 1.027 1.663", "O -0.505 2.376 2.241", "O 1.389 0.749 1.766", "O -0.974 -0.133 2.116", "O 2.798 2.641 0.499", "O 0.848 4.468 1.262", "O 2.565 -1.312 0.617", "H -1.769 0.944 -2.662", "H -0.493 1.579 -3.570", "H 0.913 -1.190 -2.324", "H -0.167 -1.385 -1.063", "H 2.167 2.102 -0.875", "H -4.244 -1.739 0.323", "H -3.024 -0.487 -1.319", "H -3.350 -2.871 -1.610", "H -1.582 -4.260 1.808", "H 0.502 -3.569 0.837", "H -1.201 -4.611 -0.543", "H 2.388 1.923 1.057", "H -1.337 -1.390 0.869", "H 2.290 -2.134 1.050", "H 2.241 3.422 0.726", "H 1.074 5.043 2.008", "H 0.324 3.714 1.661", "H 2.129 -0.579 1.142", "H 1.433 -1.065 -0.735"], "saddle 5": ["N -1.675 1.095 0.116", "Si -0.742 -0.133 0.848", "N -2.093 -1.351 1.258", "O 0.218 -1.033 -0.057", "N -0.036 0.250 2.366", "Si -0.724 1.526 3.340", "Si 1.440 -0.577 2.815", "O 2.028 -0.041 -1.321", "P 1.869 1.519 -1.403", "O 1.023 1.790 -2.767", "O 3.197 2.196 -1.629", "O 1.045 1.994 -0.224", "O -1.428 0.608 -2.729", "O -0.637 -2.077 -2.515", "O 1.895 -1.527 -3.552", "H -2.642 1.240 0.404", "H -1.635 0.754 -1.775", "H -2.778 -0.990 1.935", "H -1.707 -2.212 1.667", "H 1.088 -0.571 -0.639", "H -0.302 1.341 4.748", "H -0.293 2.872 2.886", "H -2.204 1.458 3.256", "H 2.566 -0.231 1.917", "H 1.245 -2.047 2.784", "H 1.789 -0.161 4.195", "H -1.218 -0.354 -2.774", "H -1.188 1.979 -0.029", "H 2.034 -0.955 -2.747", "H 0.123 1.361 -2.762", "H -0.409 -1.843 -1.588", "H 0.229 -2.005 -2.978", "H 2.548 -2.238 -3.472", "H -2.626 -1.639 0.427"], "saddle 6": ["N -1.603 1.019 -0.122", "Si -0.368 -0.044 0.627", "N -1.885 -1.397 0.915", "O 0.269 -1.305 -0.262", "N -0.070 0.083 2.343", "Si -1.259 0.050 3.606", "Si 1.571 0.475 2.804", "O 2.411 -0.184 -1.315", "P 1.969 1.253 -0.963", "O 1.219 1.899 -2.148", "O 3.090 2.125 -0.447", "O 0.902 1.087 0.231", "O -1.079 1.042 -2.590", "O -0.641 -1.589 -2.933", "O 1.969 -1.188 -3.723", "H -2.587 0.834 0.078", "H -1.406 1.013 -1.476", "H -2.727 -1.076 1.402", "H -1.544 -2.224 1.413", "H 1.147 -1.055 -0.671", "H -1.428 -1.301 4.207", "H -0.863 0.987 4.685", "H -2.577 0.471 3.069", "H 2.568 -0.297 2.031", "H 1.702 0.057 4.229", "H 1.895 1.920 2.756", "H -0.987 0.080 -2.847", "H -1.427 2.002 0.103", "H 2.043 -0.477 -4.378", "H -0.085 1.405 -2.482", "H -0.453 -1.661 -1.972", "H 0.262 -1.516 -3.329", "H 2.175 -0.753 -2.842", "H -2.200 -1.734 0.000"]}, "run_times": ["search by a learned potential (OrbMol-v2) plus a model of solvation (34 atoms): 742 s on 32 vCPUs (Intel Xeon).", "convergence of saddles, with the descents to their ends, by B3LYP-D4 in C-PCM water, in PySCF, 7 runs (34 atoms): 913 to 1,590 s each on 16 vCPUs (AMD EPYC).", "relaxation of the lowest candidates by B3LYP-D4 in C-PCM water, in PySCF, 8 runs (34 atoms): 79 to 764 s each on 16 vCPUs (AMD EPYC, Intel Xeon).", "vibrations by B3LYP-D4 in C-PCM water, in PySCF, 11 runs (34 atoms): 1,009 to 2,640 s each on 32 vCPUs (AMD EPYC, Intel Xeon).", "def2-TZVPD single points in PySCF, in four functionals in SMD water, and in ωB97M-V also in C-PCM and a vacuum, 13 runs (34 atoms): 1,002 to 1,815 s each on 8 vCPUs (AMD EPYC, Intel Xeon).", "search by a learned potential (OrbMol-v2) plus a model of solvation, 6 runs (16 to 18 atoms): 66 to 438 s each on 16 vCPUs (AMD EPYC, Intel Xeon).", "relaxation of the lowest candidates by B3LYP-D4 in C-PCM water, in PySCF, 4 runs (16 to 18 atoms): 153 to 210 s each on 8 vCPUs (AMD EPYC, Intel Xeon).", "vibrations by B3LYP-D4 in C-PCM water, in PySCF, 5 runs (16 to 18 atoms): 172 to 368 s each on 16 vCPUs (AMD EPYC).", "relaxation of the lowest candidates by B3LYP-D4 in C-PCM water, in PySCF, 3 runs (8 to 16 atoms): 53 to 199 s each on 4 vCPUs (AMD EPYC).", "search by a learned potential (OrbMol-v2) plus a model of solvation, 2 runs (8 to 10 atoms): 133 to 161 s each on 4 vCPUs (AMD EPYC).", "vibrations by B3LYP-D4 in C-PCM water, in PySCF, 2 runs (8 to 10 atoms): 79 to 86 s each on 4 vCPUs (AMD EPYC).", "def2-TZVPD single points in PySCF, in four functionals in SMD water, and in ωB97M-V also in C-PCM and a vacuum, 7 runs (8 to 18 atoms): 84 to 301 s each on 4 vCPUs (AMD EPYC, Intel Xeon)."]}